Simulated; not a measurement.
{"material": "amorphous Ga₀.₉Y₀.₁O₁.₂₉N₀.₁₄ on GaN", "family": "amorphous insulators on GaN and silicon carbide", "design": {"channel": "GaN", "host": "Ga", "guest": "Y", "share": 0.1, "nitrogen": 0.1}, "what": "one periodic stack of amorphous Ga₀.₉Y₀.₁O₁.₂₉N₀.₁₄ and GaN(0001), with two interfaces", "formula": "Ga167Y5H18N128O75", "method": "Quenched from the melt with the learned potential PET-MAD, and partly relaxed in r²SCAN with the channel's inner planes held. The barriers use this stack's line-up, HSE06 edges for the channel, and dielectric-dependent PBE0 edges for the vibrating glass. The channel is two mirrored halves, whose backs are capped with hydrogen and face each other across a gap.", "check_against_measurements": {"summary": "Barriers for holes were compared with 18 photoemission values from three groups, mostly of simple oxides on GaN. A change of insulator within one group's values was 0.63 eV off, against 1.03 eV for predicting no change, but among the metal oxides alone it was hardly better than predicting no change. Barriers for electrons failed the same check (1.6 eV off, no better than no change), and oxynitrides, the interface's own dipole and the other properties are unchecked.", "properties": {"barrier for holes": {"bar": "missed, with an error in a change of 0.63 eV, where 0.5 was allowed and predicting no change gives 1.03", "least_change_taken_as_resolved": "0.65 eV"}}, "failed": {"barrier for electrons": "an error in a change of 1.63 eV, against a bar of 0.50 and 1.60 for predicting no change"}}, "known_limit": "Against 12 measured cases on GaN and SiC, ten of this method's conduction edges were within about 0.8 eV, as often high as low. MgO's was about 3 eV too low, and that of an oxide of Al and Ti 1.5 eV too high. So a change in the barrier for electrons between insulators was no better than predicting none.", "caveats": ["By our own rule, a cell is partly crystallised if its cations' strongest Bragg peak is over half a perfect crystal's. Glassy ones have 0.15 to 0.4 of it, and some lie between.", "The hybrid's gaps of these glasses can miss those of real films by about 2 eV either way. Silica's is 9.9 eV against a measured 8.9 (Afanas'ev and Stesmans, 2000), and MgO's barriers on GaN are 2.3 eV for holes and 0.1 for electrons, against a measured 1.2 and 2.8 (Supardan and colleagues, 2019)."], "against_photoemission": "This very pair wasn't compared. In the check's Ga₂O₃ on GaN, the insulator's conduction edge over the channel's valence edge is 0.38 eV below one group's measured value, and the barrier for holes is within 0.1 eV of one group's measured value. Nitrogen moves the valence edge, and this design may miss by another amount.", "quench_ps": 13.8, "partly_crystallised": false, "strongest_bragg_peak_of_the_cations": 0.172, "barriers_ev": {"electrons": 0.769, "holes": 0.527}, "r2scan_gap_at_one_k_point_ev": 1.466, "largest_force_left_ev_angstrom": 0.067, "structure_from_learned_potential": {"lattice_angstrom": [[9.567, 5.524, 0.0], [-9.567, 5.524, 0.0], [0.0, 0.0, 46.623]], "sites_fractional": [["Ga", 0.9927, 0.4916, 0.5983], ["Ga", 0.1578, 0.8247, 0.6003], ["Ga", 0.9955, 0.9941, 0.6018], ["Ga", 0.1668, 0.3303, 0.6034], ["Ga", 0.3314, 0.668, 0.5996], ["Ga", 0.3281, 0.1634, 0.6023], ["Ga", 0.5003, 0.5016, 0.6018], ["Ga", 0.6645, 0.8348, 0.6001], ["Ga", 0.4997, 0.9998, 0.6006], ["Ga", 0.6632, 0.3302, 0.6038], ["Ga", 0.8304, 0.6627, 0.601], ["Ga", 0.8353, 0.1619, 0.6007], ["N", 0.162, 0.6616, 0.5872], ["N", 0.3283, 0.9958, 0.5889], ["N", 0.1643, 0.1647, 0.5886], ["N", 0.3316, 0.4986, 0.5887], ["N", 0.4975, 0.8336, 0.5869], ["N", 0.495, 0.3313, 0.589], ["N", 0.6655, 0.6669, 0.5881], ["N", 0.8324, 0.9959, 0.5865], ["N", 0.6679, 0.166, 0.5884], ["N", 0.826, 0.4945, 0.5872], ["N", 0.9957, 0.8276, 0.5869], ["N", 0.003, 0.3298, 0.5873], ["Ga", 0.1661, 0.6663, 0.5454], ["Ga", 0.3327, 0.9998, 0.5462], ["Ga", 0.1663, 0.1667, 0.5465], ["Ga", 0.3328, 0.499, 0.5464], ["Ga", 0.5002, 0.8338, 0.5454], ["Ga", 0.4996, 0.3331, 0.5467], ["Ga", 0.6667, 0.6667, 0.546], ["Ga", 0.8337, 0.9997, 0.5455], ["Ga", 0.6675, 0.1675, 0.5464], ["Ga", 0.8315, 0.499, 0.5457], ["Ga", 0.9991, 0.8327, 0.5456], ["Ga", 0.0009, 0.3323, 0.5458], ["N", 0.0, 0.5, 0.5324], ["N", 0.1667, 0.8333, 0.5324], ["N", 0.0, 0.0, 0.5324], ["N", 0.1667, 0.3333, 0.5324], ["N", 0.3333, 0.6667, 0.5324], ["N", 0.3333, 0.1667, 0.5324], ["N", 0.5, 0.5, 0.5324], ["N", 0.6667, 0.8333, 0.5324], ["N", 0.5, 0.0, 0.5324], ["N", 0.6667, 0.3333, 0.5324], ["N", 0.8333, 0.6667, 0.5324], ["N", 0.8333, 0.1667, 0.5324], ["Ga", 0.0, 0.5, 0.4904], ["Ga", 0.1667, 0.8333, 0.4904], ["Ga", 0.0, 0.0, 0.4904], ["Ga", 0.1667, 0.3333, 0.4904], ["Ga", 0.3333, 0.6667, 0.4904], ["Ga", 0.3333, 0.1667, 0.4904], ["Ga", 0.5, 0.5, 0.4904], ["Ga", 0.6667, 0.8333, 0.4904], ["Ga", 0.5, 0.0, 0.4904], ["Ga", 0.6667, 0.3333, 0.4904], ["Ga", 0.8333, 0.6667, 0.4904], ["Ga", 0.8333, 0.1667, 0.4904], ["N", 0.1667, 0.6667, 0.4767], ["N", 0.3333, 1.0, 0.4767], ["N", 0.1667, 0.1667, 0.4767], ["N", 0.3333, 0.5, 0.4767], ["N", 0.5, 0.8333, 0.4767], ["N", 0.5, 0.3333, 0.4767], ["N", 0.6667, 0.6667, 0.4767], ["N", 0.8333, 1.0, 0.4767], ["N", 0.6667, 0.1667, 0.4767], ["N", 0.8333, 0.5, 0.4767], ["N", 0.0, 0.8333, 0.4767], ["N", 1.0, 0.3333, 0.4767], ["Ga", 0.1667, 0.6667, 0.4347], ["Ga", 0.3333, 1.0, 0.4347], ["Ga", 0.1667, 0.1667, 0.4347], ["Ga", 0.3333, 0.5, 0.4347], ["Ga", 0.5, 0.8333, 0.4347], ["Ga", 0.5, 0.3333, 0.4347], ["Ga", 0.6667, 0.6667, 0.4347], ["Ga", 0.8333, 1.0, 0.4347], ["Ga", 0.6667, 0.1667, 0.4347], ["Ga", 0.8333, 0.5, 0.4347], ["Ga", 0.0, 0.8333, 0.4347], ["Ga", 1.0, 0.3333, 0.4347], ["N", 0.0, 0.5, 0.421], ["N", 0.1667, 0.8333, 0.421], ["N", 0.0, 0.0, 0.421], ["N", 0.1667, 0.3333, 0.421], ["N", 0.3333, 0.6667, 0.421], ["N", 0.3333, 0.1667, 0.421], ["N", 0.5, 0.5, 0.421], ["N", 0.6667, 0.8333, 0.421], ["N", 0.5, 0.0, 0.421], ["N", 0.6667, 0.3333, 0.421], ["N", 0.8333, 0.6667, 0.421], ["N", 0.8333, 0.1667, 0.421], ["Ga", 0.0, 0.5, 0.379], ["Ga", 0.1667, 0.8333, 0.379], ["Ga", 0.0, 0.0, 0.379], ["Ga", 0.1667, 0.3333, 0.379], ["Ga", 0.3333, 0.6667, 0.379], ["Ga", 0.3333, 0.1667, 0.379], ["Ga", 0.5, 0.5, 0.379], ["Ga", 0.6667, 0.8333, 0.379], ["Ga", 0.5, 0.0, 0.379], ["Ga", 0.6667, 0.3333, 0.379], ["Ga", 0.8333, 0.6667, 0.379], ["Ga", 0.8333, 0.1667, 0.379], ["N", 0.1667, 0.6667, 0.3652], ["N", 0.3333, 1.0, 0.3652], ["N", 0.1667, 0.1667, 0.3652], ["N", 0.3333, 0.5, 0.3652], ["N", 0.5, 0.8333, 0.3652], ["N", 0.5, 0.3333, 0.3652], ["N", 0.6667, 0.6667, 0.3652], ["N", 0.8333, 1.0, 0.3652], ["N", 0.6667, 0.1667, 0.3652], ["N", 0.8333, 0.5, 0.3652], ["N", 0.0, 0.8333, 0.3652], ["N", 1.0, 0.3333, 0.3652], ["H", 0.3333, 1.0, 0.3434], ["H", 0.1667, 0.1667, 0.3434], ["H", 0.3333, 0.5, 0.3434], ["H", 0.5, 0.8333, 0.3434], ["H", 0.6667, 0.6667, 0.3434], ["H", 0.6667, 0.1667, 0.3434], ["H", 0.8333, 0.5, 0.3434], ["H", 0.0, 0.8333, 0.3434], ["H", 1.0, 0.3333, 0.3434], ["Ga", 0.0037, 0.4996, 1.0], ["Ga", 0.1642, 0.8321, 0.9987], ["Ga", 0.0002, 0.9954, 0.0007], ["Ga", 0.1683, 0.3308, 0.0074], ["Ga", 0.3348, 0.6677, 0.001], ["Ga", 0.3478, 0.1689, 0.996], ["Ga", 0.4984, 0.4985, 0.0006], ["Ga", 0.6733, 0.8365, 0.9992], ["Ga", 0.5036, 0.9964, 0.0008], ["Ga", 0.6755, 0.3345, 0.9987], ["Ga", 0.8299, 0.6607, 0.9992], ["Ga", 0.8332, 0.1607, 0.9999], ["N", 0.1685, 0.6679, 0.0136], ["N", 0.3344, 0.9994, 0.0121], ["N", 0.1761, 0.1657, 0.0117], ["N", 0.3327, 0.5003, 0.015], ["N", 0.5033, 0.8308, 0.0142], ["N", 0.5067, 0.3342, 0.0127], ["N", 0.6648, 0.6652, 0.013], ["N", 0.8368, 0.9994, 0.0149], ["N", 0.6693, 0.1663, 0.0136], ["N", 0.837, 0.4984, 0.0137], ["N", 0.9979, 0.8278, 0.0141], ["N", 0.0006, 0.3304, 0.0143], ["Ga", 0.1668, 0.6673, 0.0554], ["Ga", 0.3331, 0.9998, 0.0547], ["Ga", 0.1682, 0.1642, 0.0558], ["Ga", 0.335, 0.502, 0.057], ["Ga", 0.5012, 0.8334, 0.0558], ["Ga", 0.501, 0.3329, 0.055], ["Ga", 0.6672, 0.6673, 0.0552], ["Ga", 0.8333, 0.9997, 0.056], ["Ga", 0.6671, 0.1671, 0.0555], ["Ga", 0.8334, 0.4999, 0.0554], ["Ga", 0.9996, 0.8317, 0.0555], ["Ga", 0.9981, 0.333, 0.0565], ["N", 0.0, 0.5, 0.0694], ["N", 0.1667, 0.8333, 0.0694], ["N", 0.0, 0.0, 0.0694], ["N", 0.1667, 0.3333, 0.0694], ["N", 0.3333, 0.6667, 0.0694], ["N", 0.3333, 0.1667, 0.0694], ["N", 0.5, 0.5, 0.0694], ["N", 0.6667, 0.8333, 0.0694], ["N", 0.5, 0.0, 0.0694], ["N", 0.6667, 0.3333, 0.0694], ["N", 0.8333, 0.6667, 0.0694], ["N", 0.8333, 0.1667, 0.0694], ["Ga", 0.0, 0.5, 0.1114], ["Ga", 0.1667, 0.8333, 0.1114], ["Ga", 0.0, 0.0, 0.1114], ["Ga", 0.1667, 0.3333, 0.1114], ["Ga", 0.3333, 0.6667, 0.1114], ["Ga", 0.3333, 0.1667, 0.1114], ["Ga", 0.5, 0.5, 0.1114], ["Ga", 0.6667, 0.8333, 0.1114], ["Ga", 0.5, 0.0, 0.1114], ["Ga", 0.6667, 0.3333, 0.1114], ["Ga", 0.8333, 0.6667, 0.1114], ["Ga", 0.8333, 0.1667, 0.1114], ["N", 0.1667, 0.6667, 0.1251], ["N", 0.3333, 1.0, 0.1251], ["N", 0.1667, 0.1667, 0.1251], ["N", 0.3333, 0.5, 0.1251], ["N", 0.5, 0.8333, 0.1251], ["N", 0.5, 0.3333, 0.1251], ["N", 0.6667, 0.6667, 0.1251], ["N", 0.8333, 1.0, 0.1251], ["N", 0.6667, 0.1667, 0.1251], ["N", 0.8333, 0.5, 0.1251], ["N", 0.0, 0.8333, 0.1251], ["N", 1.0, 0.3333, 0.1251], ["Ga", 0.1667, 0.6667, 0.1671], ["Ga", 0.3333, 1.0, 0.1671], ["Ga", 0.1667, 0.1667, 0.1671], ["Ga", 0.3333, 0.5, 0.1671], ["Ga", 0.5, 0.8333, 0.1671], ["Ga", 0.5, 0.3333, 0.1671], ["Ga", 0.6667, 0.6667, 0.1671], ["Ga", 0.8333, 1.0, 0.1671], ["Ga", 0.6667, 0.1667, 0.1671], ["Ga", 0.8333, 0.5, 0.1671], ["Ga", 0.0, 0.8333, 0.1671], ["Ga", 1.0, 0.3333, 0.1671], ["N", 0.0, 0.5, 0.1808], ["N", 0.1667, 0.8333, 0.1808], ["N", 0.0, 0.0, 0.1808], ["N", 0.1667, 0.3333, 0.1808], ["N", 0.3333, 0.6667, 0.1808], ["N", 0.3333, 0.1667, 0.1808], ["N", 0.5, 0.5, 0.1808], ["N", 0.6667, 0.8333, 0.1808], ["N", 0.5, 0.0, 0.1808], ["N", 0.6667, 0.3333, 0.1808], ["N", 0.8333, 0.6667, 0.1808], ["N", 0.8333, 0.1667, 0.1808], ["Ga", 0.0, 0.5, 0.2228], ["Ga", 0.1667, 0.8333, 0.2228], ["Ga", 0.0, 0.0, 0.2228], ["Ga", 0.1667, 0.3333, 0.2228], ["Ga", 0.3333, 0.6667, 0.2228], ["Ga", 0.3333, 0.1667, 0.2228], ["Ga", 0.5, 0.5, 0.2228], ["Ga", 0.6667, 0.8333, 0.2228], ["Ga", 0.5, 0.0, 0.2228], ["Ga", 0.6667, 0.3333, 0.2228], ["Ga", 0.8333, 0.6667, 0.2228], ["Ga", 0.8333, 0.1667, 0.2228], ["N", 0.1667, 0.6667, 0.2366], ["N", 0.3333, 1.0, 0.2366], ["N", 0.1667, 0.1667, 0.2366], ["N", 0.3333, 0.5, 0.2366], ["N", 0.5, 0.8333, 0.2366], ["N", 0.5, 0.3333, 0.2366], ["N", 0.6667, 0.6667, 0.2366], ["N", 0.8333, 1.0, 0.2366], ["N", 0.6667, 0.1667, 0.2366], ["N", 0.8333, 0.5, 0.2366], ["N", 0.0, 0.8333, 0.2366], ["N", 1.0, 0.3333, 0.2366], ["H", 0.3333, 1.0, 0.2584], ["H", 0.1667, 0.1667, 0.2584], ["H", 0.3333, 0.5, 0.2584], ["H", 0.5, 0.8333, 0.2584], ["H", 0.6667, 0.6667, 0.2584], ["H", 0.6667, 0.1667, 0.2584], ["H", 0.8333, 0.5, 0.2584], ["H", 0.0, 0.8333, 0.2584], ["H", 1.0, 0.3333, 0.2584], ["O", 0.9211, 0.8907, 0.7392], ["O", 0.2539, 0.6746, 0.7356], ["O", 0.0164, 0.4863, 0.9612], ["O", 0.7175, 0.9551, 0.9045], ["Ga", 0.4295, 0.4369, 0.7142], ["Ga", 0.5402, 0.387, 0.8744], ["Ga", 0.3562, 0.5286, 0.9355], ["Ga", 0.8433, 0.966, 0.6607], ["O", 0.9884, 0.5466, 0.8597], ["N", 0.1811, 0.3504, 0.6471], ["O", 0.0928, 0.0538, 0.6908], ["Ga", 0.7478, 0.5132, 0.7175], ["Ga", 0.2726, 0.7755, 0.6661], ["N", 0.7683, 0.1366, 0.7443], ["O", 0.1398, 0.8176, 0.9593], ["Y", 0.1694, 0.6751, 0.9299], ["Ga", 0.7062, 0.2593, 0.7613], ["Ga", 0.5445, 0.5937, 0.7758], ["O", 0.1608, 0.9313, 0.8516], ["O", 0.0893, 0.3481, 0.867], ["O", 0.1743, 0.4708, 0.9217], ["O", 0.0083, 0.1901, 0.9206], ["O", 0.1038, 0.1637, 0.7536], ["O", 0.7763, 0.371, 0.7282], ["O", 0.3205, 0.6974, 0.8537], ["Ga", 0.6721, 0.6144, 0.6639], ["O", 0.4035, 0.8405, 0.913], ["O", 0.699, 0.7234, 0.7978], ["O", 0.5545, 0.1367, 0.6951], ["O", 0.5694, 0.4655, 0.7996], ["Ga", 0.6557, 0.1193, 0.8314], ["O", 0.1387, 0.5652, 0.8033], ["O", 0.4357, 0.8305, 0.6894], ["O", 0.9331, 0.6299, 0.8111], ["N", 0.8005, 0.7878, 0.8567], ["O", 0.6222, 0.971, 0.8556], ["Y", 0.0369, 0.5184, 0.7187], ["N", 0.9951, 0.9746, 0.6412], ["O", 0.3416, 0.6856, 0.6395], ["Ga", 0.2148, 0.2184, 0.6689], ["O", 0.1633, 0.3156, 0.811], ["O", 0.2257, 0.9609, 0.7372], ["Ga", 0.9932, 0.3257, 0.6557], ["O", 0.7393, 0.0234, 0.6856], ["N", 0.5911, 0.7816, 0.7427], ["O", 0.7552, 0.7839, 0.6841], ["O", 0.9245, 0.1289, 0.7965], ["Ga", 0.1004, 0.0272, 0.7298], ["O", 0.5125, 0.6729, 0.9199], ["N", 0.8344, 0.2747, 0.8417], ["O", 0.2711, 0.8604, 0.7934], ["O", 0.9568, 0.0718, 0.8532], ["Ga", 0.5558, 0.9746, 0.8929], ["O", 0.8927, 0.8686, 0.9161], ["Y", 0.7006, 0.6908, 0.9026], ["O", 0.3819, 0.5608, 0.6956], ["Ga", 0.3999, 0.6086, 0.8398], ["O", 0.3125, 0.1417, 0.6439], ["O", 0.9874, 0.9707, 0.9625], ["O", 0.1303, 0.6077, 0.6778], ["O", 0.0615, 0.3997, 0.7584], ["O", 0.4922, 0.0021, 0.6409], ["Ga", 0.5555, 0.1513, 0.9422], ["O", 0.0202, 0.945, 0.8038], ["Ga", 0.4896, 0.1609, 0.6591], ["O", 0.6922, 0.3277, 0.9585], ["Ga", 0.1267, 0.9469, 0.6615], ["Ga", 0.8378, 0.4545, 0.8328], ["Ga", 0.3199, 0.1001, 0.8423], ["O", 0.8131, 0.64, 0.9599], ["Ga", 0.9521, 0.202, 0.7605], ["O", 0.5192, 0.1987, 0.767], ["O", 0.9344, 0.316, 0.6925], ["O", 0.9638, 0.6524, 0.9177], ["Ga", 0.9698, 0.3218, 0.9399], ["Ga", 0.9653, 0.6043, 0.6587], ["O", 0.8732, 0.1567, 0.6388], ["Ga", 0.6789, 0.6244, 0.8323], ["Ga", 0.9844, 0.5277, 0.7834], ["O", 0.3981, 0.5911, 0.8], ["O", 0.5056, 0.5408, 0.6416], ["O", 0.7252, 0.6216, 0.7441], ["Ga", 0.2166, 0.4672, 0.7868], ["O", 0.024, 0.6614, 0.7549], ["O", 0.2905, 0.1603, 0.8046], ["O", 0.5207, 0.9919, 0.9615], ["Ga", 0.7446, 0.7836, 0.7239], ["Ga", 0.8669, 0.0059, 0.9373], ["O", 0.9069, 0.6037, 0.6955], ["N", 0.6248, 0.45, 0.9113], ["Ga", 0.9877, 0.2352, 0.832], ["Ga", 0.1596, 0.3101, 0.899], ["Ga", 0.7552, 0.1831, 0.7051], ["O", 0.5217, 0.5664, 0.8575], ["O", 0.5706, 0.1391, 0.904], ["Ga", 0.4241, 0.7138, 0.7212], ["O", 0.8733, 0.3658, 0.9126], ["Ga", 0.6285, 0.9544, 0.7582], ["Ga", 0.7759, 0.9465, 0.8664], ["O", 0.4052, 0.4771, 0.7503], ["O", 0.8081, 0.3807, 0.7897], ["Ga", 0.9867, 0.9178, 0.8436], ["O", 0.449, 0.9431, 0.7465], ["O", 0.3462, 0.6738, 0.9611], ["N", 0.4934, 0.1353, 0.8246], ["O", 0.1235, 0.786, 0.6407], ["Ga", 0.579, 0.928, 0.6638], ["O", 0.3706, 0.2469, 0.866], ["O", 0.2754, 0.9384, 0.6812], ["O", 0.6282, 0.3123, 0.642], ["Ga", 0.3408, 0.5332, 0.6572], ["Ga", 0.9396, 0.3771, 0.8763], ["Ga", 0.5148, 0.8234, 0.9422], ["O", 0.6938, 0.471, 0.8487], ["Ga", 0.4669, 0.3527, 0.9358], ["Ga", 0.2231, 0.8009, 0.7565], ["O", 0.8176, 0.6289, 0.6407], ["Ga", 0.4843, 0.2804, 0.8003], ["O", 0.3337, 0.3669, 0.9131], ["O", 0.6025, 0.4899, 0.6944], ["Y", 0.1598, 0.7247, 0.8359], ["Ga", 0.3909, 0.0076, 0.7153], ["Ga", 0.8026, 0.483, 0.9304], ["O", 0.407, 0.1854, 0.956], ["Y", 0.8942, 0.7586, 0.7785], ["Ga", 0.9715, 0.8018, 0.943], ["O", 0.3405, 0.2691, 0.6975], ["O", 0.6682, 0.8638, 0.6393], ["O", 0.9571, 0.457, 0.6372], ["O", 0.4342, 0.4583, 0.9632], ["O", 0.6091, 0.0132, 0.7945], ["O", 0.6844, 0.8644, 0.96], ["Ga", 0.4424, 0.0208, 0.7894], ["O", 0.8546, 0.1594, 0.9611], ["Ga", 0.1163, 0.1358, 0.7941]]}, "structure_after_r2scan": {"lattice_angstrom": [[9.567, 5.524, 0.0], [-9.567, 5.524, 0.0], [0.0, 0.0, 46.623]], "sites_fractional": [["Ga", 0.9936, 0.4941, 0.5989], ["Ga", 0.1594, 0.8275, 0.6007], ["Ga", 0.9957, 0.9946, 0.6025], ["Ga", 0.1678, 0.3331, 0.6042], ["Ga", 0.3318, 0.6702, 0.6], ["Ga", 0.3288, 0.1661, 0.6027], ["Ga", 0.5014, 0.5049, 0.6023], ["Ga", 0.6652, 0.8376, 0.6004], ["Ga", 0.5001, 0.0017, 0.6013], ["Ga", 0.6639, 0.3321, 0.6039], ["Ga", 0.8315, 0.6648, 0.6014], ["Ga", 0.8371, 0.1643, 0.6013], ["N", 0.1625, 0.6638, 0.5873], ["N", 0.3295, 0.9986, 0.5891], ["N", 0.1645, 0.1667, 0.5891], ["N", 0.3324, 0.5009, 0.5889], ["N", 0.498, 0.8358, 0.5871], ["N", 0.4958, 0.3341, 0.5892], ["N", 0.6669, 0.6696, 0.5883], ["N", 0.8337, 0.9986, 0.5868], ["N", 0.6689, 0.1673, 0.5887], ["N", 0.827, 0.4963, 0.5874], ["N", 0.997, 0.8292, 0.5871], ["N", 0.0039, 0.3323, 0.5876], ["Ga", 0.1661, 0.6665, 0.5456], ["Ga", 0.3328, 0.0001, 0.5465], ["Ga", 0.1663, 0.167, 0.5469], ["Ga", 0.3328, 0.4992, 0.5466], ["Ga", 0.5002, 0.8342, 0.5456], ["Ga", 0.4996, 0.3335, 0.5469], ["Ga", 0.667, 0.6671, 0.5462], ["Ga", 0.834, 0.0001, 0.5458], ["Ga", 0.6676, 0.1674, 0.5466], ["Ga", 0.8316, 0.4993, 0.546], ["Ga", 0.9992, 0.8329, 0.5458], ["Ga", 0.0011, 0.3327, 0.546], ["N", 0.0, 0.5, 0.5324], ["N", 0.1667, 0.8333, 0.5324], ["N", 0.0, 0.0, 0.5324], ["N", 0.1667, 0.3333, 0.5324], ["N", 0.3333, 0.6667, 0.5324], ["N", 0.3333, 0.1667, 0.5324], ["N", 0.5, 0.5, 0.5324], ["N", 0.6667, 0.8333, 0.5324], ["N", 0.5, 0.0, 0.5324], ["N", 0.6667, 0.3333, 0.5324], ["N", 0.8333, 0.6667, 0.5324], ["N", 0.8333, 0.1667, 0.5324], ["Ga", 0.0, 0.5, 0.4904], ["Ga", 0.1667, 0.8333, 0.4904], ["Ga", 0.0, 0.0, 0.4904], ["Ga", 0.1667, 0.3333, 0.4904], ["Ga", 0.3333, 0.6667, 0.4904], ["Ga", 0.3333, 0.1667, 0.4904], ["Ga", 0.5, 0.5, 0.4904], ["Ga", 0.6667, 0.8333, 0.4904], ["Ga", 0.5, 0.0, 0.4904], ["Ga", 0.6667, 0.3333, 0.4904], ["Ga", 0.8333, 0.6667, 0.4904], ["Ga", 0.8333, 0.1667, 0.4904], ["N", 0.1667, 0.6667, 0.4767], ["N", 0.3333, 1.0, 0.4767], ["N", 0.1667, 0.1667, 0.4767], ["N", 0.3333, 0.5, 0.4767], ["N", 0.5, 0.8333, 0.4767], ["N", 0.5, 0.3333, 0.4767], ["N", 0.6667, 0.6667, 0.4767], ["N", 0.8333, 1.0, 0.4767], ["N", 0.6667, 0.1667, 0.4767], ["N", 0.8333, 0.5, 0.4767], ["N", 0.0, 0.8333, 0.4767], ["N", 1.0, 0.3333, 0.4767], ["Ga", 0.1667, 0.6667, 0.4347], ["Ga", 0.3333, 1.0, 0.4347], ["Ga", 0.1667, 0.1667, 0.4347], ["Ga", 0.3333, 0.5, 0.4347], ["Ga", 0.5, 0.8333, 0.4347], ["Ga", 0.5, 0.3333, 0.4347], ["Ga", 0.6667, 0.6667, 0.4347], ["Ga", 0.8333, 1.0, 0.4347], ["Ga", 0.6667, 0.1667, 0.4347], ["Ga", 0.8333, 0.5, 0.4347], ["Ga", 0.0, 0.8333, 0.4347], ["Ga", 1.0, 0.3333, 0.4347], ["N", 0.0, 0.5, 0.421], ["N", 0.1667, 0.8333, 0.421], ["N", 0.0, 0.0, 0.421], ["N", 0.1667, 0.3333, 0.421], ["N", 0.3333, 0.6667, 0.421], ["N", 0.3333, 0.1667, 0.421], ["N", 0.5, 0.5, 0.421], ["N", 0.6667, 0.8333, 0.421], ["N", 0.5, 0.0, 0.421], ["N", 0.6667, 0.3333, 0.421], ["N", 0.8333, 0.6667, 0.421], ["N", 0.8333, 0.1667, 0.421], ["Ga", 0.0, 0.5, 0.379], ["Ga", 0.1667, 0.8333, 0.379], ["Ga", 0.0, 0.0, 0.379], ["Ga", 0.1667, 0.3333, 0.379], ["Ga", 0.3333, 0.6667, 0.379], ["Ga", 0.3333, 0.1667, 0.379], ["Ga", 0.5, 0.5, 0.379], ["Ga", 0.6667, 0.8333, 0.379], ["Ga", 0.5, 0.0, 0.379], ["Ga", 0.6667, 0.3333, 0.379], ["Ga", 0.8333, 0.6667, 0.379], ["Ga", 0.8333, 0.1667, 0.379], ["N", 0.1667, 0.6667, 0.3652], ["N", 0.3333, 1.0, 0.3652], ["N", 0.1667, 0.1667, 0.3652], ["N", 0.3333, 0.5, 0.3652], ["N", 0.5, 0.8333, 0.3652], ["N", 0.5, 0.3333, 0.3652], ["N", 0.6667, 0.6667, 0.3652], ["N", 0.8333, 1.0, 0.3652], ["N", 0.6667, 0.1667, 0.3652], ["N", 0.8333, 0.5, 0.3652], ["N", 0.0, 0.8333, 0.3652], ["N", 1.0, 0.3333, 0.3652], ["H", 0.3333, 1.0, 0.3434], ["H", 0.1667, 0.1667, 0.3434], ["H", 0.3333, 0.5, 0.3434], ["H", 0.5, 0.8333, 0.3434], ["H", 0.6667, 0.6667, 0.3434], ["H", 0.6667, 0.1667, 0.3434], ["H", 0.8333, 0.5, 0.3434], ["H", 0.0, 0.8333, 0.3434], ["H", 1.0, 0.3333, 0.3434], ["Ga", 0.003, 0.5005, 0.0], ["Ga", 0.1625, 0.8332, 0.9984], ["Ga", 0.9984, 0.9957, 0.9998], ["Ga", 0.1688, 0.3329, 0.0069], ["Ga", 0.3346, 0.6704, 0.0004], ["Ga", 0.3464, 0.1701, 0.9964], ["Ga", 0.4979, 0.5007, 0.0006], ["Ga", 0.6716, 0.8379, 0.9994], ["Ga", 0.5037, 0.9989, 1.0], ["Ga", 0.6748, 0.3349, 0.9997], ["Ga", 0.8304, 0.6613, 0.0004], ["Ga", 0.8324, 0.1618, 0.0002], ["N", 0.1681, 0.6694, 0.0135], ["N", 0.3342, 0.0004, 0.012], ["N", 0.1744, 0.1662, 0.0115], ["N", 0.3324, 0.5031, 0.015], ["N", 0.5023, 0.8334, 0.0141], ["N", 0.5057, 0.336, 0.013], ["N", 0.6646, 0.667, 0.0133], ["N", 0.8367, 0.0004, 0.0149], ["N", 0.6685, 0.1663, 0.0142], ["N", 0.837, 0.4988, 0.0145], ["N", 0.9977, 0.8302, 0.0143], ["N", 0.0006, 0.3313, 0.0143], ["Ga", 0.1668, 0.6676, 0.0552], ["Ga", 0.3332, 0.9998, 0.0545], ["Ga", 0.1679, 0.1643, 0.0554], ["Ga", 0.3347, 0.5024, 0.0567], ["Ga", 0.5009, 0.8339, 0.0555], ["Ga", 0.5009, 0.3333, 0.055], ["Ga", 0.6669, 0.6675, 0.0552], ["Ga", 0.8334, 0.9998, 0.0558], ["Ga", 0.6667, 0.1666, 0.0556], ["Ga", 0.8335, 0.4998, 0.0557], ["Ga", 0.9997, 0.8323, 0.0555], ["Ga", 0.9982, 0.3331, 0.0563], ["N", 0.0, 0.5, 0.0694], ["N", 0.1667, 0.8333, 0.0694], ["N", 0.0, 0.0, 0.0694], ["N", 0.1667, 0.3333, 0.0694], ["N", 0.3333, 0.6667, 0.0694], ["N", 0.3333, 0.1667, 0.0694], ["N", 0.5, 0.5, 0.0694], ["N", 0.6667, 0.8333, 0.0694], ["N", 0.5, 0.0, 0.0694], ["N", 0.6667, 0.3333, 0.0694], ["N", 0.8333, 0.6667, 0.0694], ["N", 0.8333, 0.1667, 0.0694], ["Ga", 0.0, 0.5, 0.1114], ["Ga", 0.1667, 0.8333, 0.1114], ["Ga", 0.0, 0.0, 0.1114], ["Ga", 0.1667, 0.3333, 0.1114], ["Ga", 0.3333, 0.6667, 0.1114], ["Ga", 0.3333, 0.1667, 0.1114], ["Ga", 0.5, 0.5, 0.1114], ["Ga", 0.6667, 0.8333, 0.1114], ["Ga", 0.5, 0.0, 0.1114], ["Ga", 0.6667, 0.3333, 0.1114], ["Ga", 0.8333, 0.6667, 0.1114], ["Ga", 0.8333, 0.1667, 0.1114], ["N", 0.1667, 0.6667, 0.1251], ["N", 0.3333, 1.0, 0.1251], ["N", 0.1667, 0.1667, 0.1251], ["N", 0.3333, 0.5, 0.1251], ["N", 0.5, 0.8333, 0.1251], ["N", 0.5, 0.3333, 0.1251], ["N", 0.6667, 0.6667, 0.1251], ["N", 0.8333, 1.0, 0.1251], ["N", 0.6667, 0.1667, 0.1251], ["N", 0.8333, 0.5, 0.1251], ["N", 0.0, 0.8333, 0.1251], ["N", 1.0, 0.3333, 0.1251], ["Ga", 0.1667, 0.6667, 0.1671], ["Ga", 0.3333, 1.0, 0.1671], ["Ga", 0.1667, 0.1667, 0.1671], ["Ga", 0.3333, 0.5, 0.1671], ["Ga", 0.5, 0.8333, 0.1671], ["Ga", 0.5, 0.3333, 0.1671], ["Ga", 0.6667, 0.6667, 0.1671], ["Ga", 0.8333, 1.0, 0.1671], ["Ga", 0.6667, 0.1667, 0.1671], ["Ga", 0.8333, 0.5, 0.1671], ["Ga", 0.0, 0.8333, 0.1671], ["Ga", 1.0, 0.3333, 0.1671], ["N", 0.0, 0.5, 0.1808], ["N", 0.1667, 0.8333, 0.1808], ["N", 0.0, 0.0, 0.1808], ["N", 0.1667, 0.3333, 0.1808], ["N", 0.3333, 0.6667, 0.1808], ["N", 0.3333, 0.1667, 0.1808], ["N", 0.5, 0.5, 0.1808], ["N", 0.6667, 0.8333, 0.1808], ["N", 0.5, 0.0, 0.1808], ["N", 0.6667, 0.3333, 0.1808], ["N", 0.8333, 0.6667, 0.1808], ["N", 0.8333, 0.1667, 0.1808], ["Ga", 0.0, 0.5, 0.2228], ["Ga", 0.1667, 0.8333, 0.2228], ["Ga", 0.0, 0.0, 0.2228], ["Ga", 0.1667, 0.3333, 0.2228], ["Ga", 0.3333, 0.6667, 0.2228], ["Ga", 0.3333, 0.1667, 0.2228], ["Ga", 0.5, 0.5, 0.2228], ["Ga", 0.6667, 0.8333, 0.2228], ["Ga", 0.5, 0.0, 0.2228], ["Ga", 0.6667, 0.3333, 0.2228], ["Ga", 0.8333, 0.6667, 0.2228], ["Ga", 0.8333, 0.1667, 0.2228], ["N", 0.1667, 0.6667, 0.2366], ["N", 0.3333, 1.0, 0.2366], ["N", 0.1667, 0.1667, 0.2366], ["N", 0.3333, 0.5, 0.2366], ["N", 0.5, 0.8333, 0.2366], ["N", 0.5, 0.3333, 0.2366], ["N", 0.6667, 0.6667, 0.2366], ["N", 0.8333, 1.0, 0.2366], ["N", 0.6667, 0.1667, 0.2366], ["N", 0.8333, 0.5, 0.2366], ["N", 0.0, 0.8333, 0.2366], ["N", 1.0, 0.3333, 0.2366], ["H", 0.3333, 1.0, 0.2584], ["H", 0.1667, 0.1667, 0.2584], ["H", 0.3333, 0.5, 0.2584], ["H", 0.5, 0.8333, 0.2584], ["H", 0.6667, 0.6667, 0.2584], ["H", 0.6667, 0.1667, 0.2584], ["H", 0.8333, 0.5, 0.2584], ["H", 0.0, 0.8333, 0.2584], ["H", 1.0, 0.3333, 0.2584], ["O", 0.913, 0.9111, 0.7397], ["O", 0.2507, 0.6836, 0.7367], ["O", 0.0136, 0.4867, 0.9613], ["O", 0.7134, 0.9766, 0.9052], ["Ga", 0.4382, 0.4438, 0.7142], ["Ga", 0.5626, 0.327, 0.881], ["Ga", 0.3543, 0.5379, 0.9349], ["Ga", 0.8451, 0.9749, 0.6611], ["O", 0.9806, 0.5581, 0.8608], ["N", 0.1851, 0.3576, 0.6478], ["O", 0.0918, 0.0707, 0.6909], ["Ga", 0.756, 0.5334, 0.7176], ["Ga", 0.274, 0.7848, 0.6667], ["N", 0.7594, 0.1471, 0.745], ["O", 0.1313, 0.8177, 0.9596], ["Y", 0.1676, 0.684, 0.9292], ["Ga", 0.6996, 0.2734, 0.7611], ["Ga", 0.5381, 0.6082, 0.7757], ["O", 0.154, 0.9425, 0.8521], ["O", 0.0819, 0.3564, 0.8675], ["O", 0.1736, 0.4845, 0.9207], ["O", 0.0061, 0.1949, 0.9213], ["O", 0.0992, 0.1799, 0.7545], ["O", 0.7798, 0.3896, 0.7292], ["O", 0.3202, 0.7364, 0.8522], ["Ga", 0.6766, 0.6257, 0.6637], ["O", 0.4056, 0.8558, 0.9126], ["O", 0.6923, 0.7378, 0.7972], ["O", 0.552, 0.1478, 0.6961], ["O", 0.5642, 0.4809, 0.802], ["Ga", 0.6535, 0.1267, 0.8302], ["O", 0.1211, 0.5732, 0.8054], ["O", 0.4353, 0.8312, 0.6889], ["O", 0.9143, 0.6382, 0.8118], ["N", 0.799, 0.7952, 0.8555], ["O", 0.6203, 0.9798, 0.8552], ["Y", 0.0359, 0.5283, 0.7198], ["N", 0.9901, 0.9691, 0.6417], ["O", 0.3398, 0.69, 0.6396], ["Ga", 0.2242, 0.2311, 0.6699], ["O", 0.1553, 0.3277, 0.8121], ["O", 0.2176, 0.9777, 0.7382], ["Ga", 0.9973, 0.3333, 0.6568], ["O", 0.7383, 0.0325, 0.6859], ["N", 0.5826, 0.7895, 0.743], ["O", 0.7542, 0.7935, 0.6844], ["O", 0.9152, 0.14, 0.7976], ["Ga", 0.0928, 0.0436, 0.7303], ["O", 0.5141, 0.6793, 0.9193], ["N", 0.8263, 0.2843, 0.8429], ["O", 0.2621, 0.8732, 0.7935], ["O", 0.9502, 0.0804, 0.8543], ["Ga", 0.5528, 0.9884, 0.8915], ["O", 0.8578, 0.8504, 0.9168], ["Y", 0.6796, 0.6674, 0.8967], ["O", 0.3791, 0.5612, 0.6964], ["Ga", 0.4068, 0.6565, 0.8372], ["O", 0.3131, 0.1477, 0.6442], ["O", 0.9786, 0.9683, 0.9616], ["O", 0.1337, 0.6158, 0.6788], ["O", 0.052, 0.4108, 0.7599], ["O", 0.4895, 0.0055, 0.6417], ["Ga", 0.5545, 0.1625, 0.9423], ["O", 0.0196, 0.9616, 0.8036], ["Ga", 0.4903, 0.1671, 0.6597], ["O", 0.6962, 0.3263, 0.9603], ["Ga", 0.1273, 0.9558, 0.6624], ["Ga", 0.8275, 0.4638, 0.8341], ["Ga", 0.3166, 0.1092, 0.8435], ["O", 0.8134, 0.6352, 0.9617], ["Ga", 0.9428, 0.2127, 0.7617], ["O", 0.5126, 0.2124, 0.7678], ["O", 0.9339, 0.3249, 0.6932], ["O", 0.9599, 0.6559, 0.9181], ["Ga", 0.9598, 0.3206, 0.94], ["Ga", 0.9712, 0.6133, 0.6593], ["O", 0.8807, 0.1637, 0.6394], ["Ga", 0.6657, 0.6292, 0.8315], ["Ga", 0.9706, 0.5391, 0.7841], ["O", 0.3877, 0.609, 0.7982], ["O", 0.5082, 0.5498, 0.6419], ["O", 0.7286, 0.6388, 0.7438], ["Ga", 0.2016, 0.4797, 0.7891], ["O", 0.0195, 0.6742, 0.7555], ["O", 0.2885, 0.1804, 0.8076], ["O", 0.521, 0.002, 0.9606], ["Ga", 0.7388, 0.7966, 0.7242], ["Ga", 0.8537, 0.0031, 0.9369], ["O", 0.9146, 0.6215, 0.6957], ["N", 0.6237, 0.4431, 0.9143], ["Ga", 0.9785, 0.2434, 0.8331], ["Ga", 0.1537, 0.3206, 0.8994], ["Ga", 0.7542, 0.1911, 0.7055], ["O", 0.5224, 0.6145, 0.8556], ["O", 0.5651, 0.1585, 0.9023], ["Ga", 0.417, 0.7168, 0.7211], ["O", 0.866, 0.3688, 0.9132], ["Ga", 0.6168, 0.9633, 0.7578], ["Ga", 0.7701, 0.9497, 0.8674], ["O", 0.4141, 0.4783, 0.7504], ["O", 0.7977, 0.3874, 0.7909], ["Ga", 0.9814, 0.93, 0.8431], ["O", 0.4395, 0.9569, 0.7465], ["O", 0.3471, 0.6829, 0.9605], ["N", 0.491, 0.1465, 0.8251], ["O", 0.1288, 0.7941, 0.6411], ["Ga", 0.5788, 0.932, 0.6642], ["O", 0.3802, 0.2354, 0.8721], ["O", 0.2721, 0.9459, 0.6829], ["O", 0.6305, 0.3145, 0.6421], ["Ga", 0.343, 0.5419, 0.6577], ["Ga", 0.9359, 0.3893, 0.8768], ["Ga", 0.5181, 0.8316, 0.9404], ["O", 0.6805, 0.4666, 0.853], ["Ga", 0.4569, 0.357, 0.9361], ["Ga", 0.2191, 0.8138, 0.7564], ["O", 0.8199, 0.6334, 0.641], ["Ga", 0.4822, 0.2946, 0.8018], ["O", 0.3248, 0.3715, 0.9144], ["O", 0.6088, 0.5006, 0.694], ["Y", 0.1451, 0.7396, 0.8361], ["Ga", 0.3846, 0.0331, 0.7169], ["Ga", 0.8017, 0.4882, 0.9331], ["O", 0.4048, 0.1912, 0.9567], ["Y", 0.8888, 0.7752, 0.7788], ["Ga", 0.9566, 0.7988, 0.9423], ["O", 0.3509, 0.2724, 0.6981], ["O", 0.6704, 0.8733, 0.6392], ["O", 0.9623, 0.4644, 0.6379], ["O", 0.4312, 0.4661, 0.9636], ["O", 0.5975, 0.0166, 0.7946], ["O", 0.6796, 0.8715, 0.9609], ["Ga", 0.4351, 0.0321, 0.7899], ["O", 0.8492, 0.1596, 0.9615], ["Ga", 0.1154, 0.153, 0.7948]]}, "definitions": "The barrier for holes is the channel's valence edge less the insulator's, and that for electrons is the insulator's conduction edge less the channel's. By our own rule, the glass's valence edge passes over one filled level for every 20 anions, which in oxides usually puts it 0.2 to 0.7 eV under the highest, and with nitrogen can put it further. Its conduction edge passes over up to as many empty levels that are spread over fewer than ten atoms.", "run_times": ["r²SCAN and HSE06 on the channel's crystal (4 atoms): 11 s on 16 vCPUs (Intel Xeon).", "melt, quench and vibrations of the glass with PET-MAD, 6 runs (119 atoms): 2,063 to 3,114 s each on 4 vCPUs (AMD EPYC).", "r²SCAN relaxation of the glass in the DFT code, 6 runs (119 atoms): 244 to 648 s each on 16 vCPUs (Intel Xeon).", "levels of the glass in the DFT code, once with HSE06 and twice with dielectric-dependent PBE0, 6 runs (119 atoms): 579 to 1,473 s each on 16 vCPUs (Intel Xeon).", "melt and quench of the insulator on the channel with PET-MAD, 10 runs (303 atoms): 1,064 to 2,178 s each on 16 vCPUs (AMD EPYC).", "r²SCAN relaxation of the stack in the DFT code, 10 runs (393 atoms): 365 to 1,041 s each on 16 vCPUs (Intel Xeon)."]}